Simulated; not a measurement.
{"formula": "Ga2S3", "space_group": "Imm2", "property": "Pockels effect", "method": {"name": "r²SCAN perturbation theory for χ⁽²⁾, the Raman tensors, the Born charges and the vibrations at Γ, in a clamped cell at 0 K and at low optical frequency", "program": "The DFT code, with our own scripts for combining those by Veithen, Gonze and Ghosez's formula", "known_error": "In our tests on ten bulk crystals with gaps over 1.5 eV in r²SCAN, a main entry was typically 16% from the measured one and 0.6 to 1.3 times it, but three or four times off against films of AlN and GaN, and other entries were rougher."}, "notes": ["r is in Voigt's notation, with x, y and z along a, b and c. Symmetry gives the entries that aren't listed, and all change sign in the inverted crystal.", "Each largest value is over all polarisations of the light and directions of the field. The field's sense, which isn't given, is the one that makes r positive, and its parts' signs follow that.", "A field E changes the refractive index n by −n³rE/2.", "The remaining notes are on the crystal's structure and ground state.", "The gap in r²SCAN is typically 20 to 30% too narrow, by our tests."], "structure": {"cell": {"a": 3.677, "b": 11.139, "c": 5.365}, "sites": [["Ga", "4d", 0, 0.1592, 0], ["S", "2a", 0, 0, 0.2434], ["S", "4d", 0, 0.3337, 0.236]], "relaxed_in": "r²SCAN", "starting_structure": "a calculated one from the Alexandria database"}, "values": {"largest_r_pm_per_V": 4.03, "largest_n3r_pm_per_V": 50.9, "largest_n3r_over_the_permittivity_along_the_field_pm_per_V": 5.47, "of_the_largest_r": {"light_polarised": "at θ = 47° from z and φ = 0° from x", "field": "at θ = 74° from z and φ = 0° from x", "electrons_part_pm_per_V": 2.26, "ions_part_pm_per_V": 1.77, "clamped_permittivity_along_the_field": 10.8, "vibrations_that_give_most": [{"frequency_cm-1": 87, "part_pm_per_V": 2.08, "kinetic_energy": "89% on S and 11% on Ga"}]}, "of_the_largest_n3r_over_the_permittivity": {"light_polarised": "at θ = 59° from z and φ = 90° from x", "field": "at θ = 48° from z and φ = 90° from x", "refractive_index": 2.346, "r_pm_per_V": 3.38, "electrons_part_pm_per_V": 2.9, "ions_part_pm_per_V": 0.48, "clamped_permittivity_along_the_field": 7.96, "vibrations_that_give_most": [{"frequency_cm-1": 215, "part_pm_per_V": 0.38, "kinetic_energy": "93% on S"}, {"frequency_cm-1": 159, "part_pm_per_V": 0.31, "kinetic_energy": "77% on Ga and 23% on S"}]}, "r_pm_per_V": {"r51": 3.89, "r23": -2.99, "r42": -2.93, "r13": 1.95, "r33": 0.1}, "electrons_parts_pm_per_V": {"r51": 1.98, "r23": -2.55, "r42": -2.68, "r13": 1.9, "r33": 0.66}, "ions_parts_pm_per_V": {"r51": 1.91, "r23": -0.43, "r42": -0.25, "r13": 0.05, "r33": -0.56}, "refractive_indices_for_light_polarised": {"along a": 2.35, "along b": 2.361, "along c": 2.306}}, "ground_state": {"method": "r²SCAN", "program": "dft", "energy_above_hull_meV_per_atom": 0, "magnetic_order": "none"}, "notes_on_the_results": {"notes": ["The electrons' response keeps r²SCAN's own gap, which is about 1.9 eV on its k-mesh, though a mesh can miss the band edges. The cell is clamped, as above its acoustic resonances, so the part that a piezoelectric strain adds is left out.", "The product n³r is largest for about the same light and field as r."]}, "run_times": {"this_property": ["r²SCAN DFPT Raman tensors and χ⁽²⁾ with their ground state (5 atoms, 72 k-points, 576-point k-mesh for the density and further k-points of its own for the field's response): 47 s on 16 vCPUs (AMD EPYC).", "r²SCAN DFPT Γ-point phonons, permittivity and Born charges with their ground state (5 atoms, 128 k-points, further k-points of its own for the field's response): 19 s on 16 vCPUs (AMD EPYC).", "Together these used 18 vCPU-minutes."]}}